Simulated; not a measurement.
{"formula": "Ta2MnFeIr2Zn2", "space_group": "P-4m2", "property": "magnetocrystalline anisotropy and orbital moments", "method": {"name": "r²SCAN with spin–orbit coupling, in the projected form, by second variation, summed by tetrahedra", "program": "dft", "known_error": "On 20 ferromagnetic metals in our tests, given their measured structures and orders, it had the measured easy direction for 16 and the anisotropy constant within a factor of two for 10, but another order can reverse its sign. r²SCAN has no unique form for spins that can tilt. On 60 random magnets with small cells, in the DFT code but with smearing, older PAW data and coarser k-meshes, the spin–orbit part in its multicollinear form, which we trust less, differed from the projected form's by a median of 21%, and had the other sign for 6. In the projected form, second variation came within 10% of self-consistent runs for 56 of the 58 of those that had both."}, "notes": ["In the calculated order, spins are parallel out to 4.31 Å, and opposed in all of the Fe–Mn pairs at 4.37 Å and in none of the Fe–Fe pairs at 6.09 Å. The real crystal's pattern can be another.", "With so heavy an element, second variation can be a third off a self-consistent result.", "The anisotropy is for 0 K, and includes the dipolar energy. We haven't tested the orbital moments against measurements.", "An element's sites are numbered as they come in the structure.", "The remaining notes are on the crystal's structure and ground state.", "r²SCAN puts the magnetic metals Cr, Fe and Co too low in energy beside many of their compounds, so one that has been made can seem unstable, most of all where that element is among its competing phases.", "r²SCAN can give a metal moments that are too large, or that the real one lacks, and can choose the wrong order."], "values": {"anisotropy_constant_MJ_per_m3": -4.19, "anisotropy_energy_meV_per_magnetic_atom": -1.5, "easy_plane_at_right_angles_to": "c", "direction_is_clear_of_the_k_point_error": true, "spin_magnetisation_T": 0.16, "orbital_moments_μB": {"spins along c": {"Ta": 0.001, "Mn": 0.015, "Fe": 0.086, "Ir1": 0.026, "Ir2": 0.025}, "spins along a": {"Ta": 0.016, "Mn": 0.021, "Fe": 0.07, "Ir1": 0.008, "Ir2": 0.003}}}, "structure": {"cell": {"a": 4.307, "c": 6.277}, "sites": [["Ta", "2g", 0, 0.5, 0.2605], ["Mn", "1a", 0, 0, 0], ["Fe", "1c", 0.5, 0.5, 0.5], ["Ir", "1b", 0.5, 0.5, 0], ["Ir", "1d", 0, 0, 0.5], ["Zn", "2g", 0, 0.5, 0.7465]], "relaxed_in": "r²SCAN", "starting_structure": "a calculated one from the Open Quantum Materials Database"}, "ground_state": {"method": "r²SCAN", "program": "dft", "energy_above_hull_meV_per_atom": 54, "magnetic_order": "ferrimagnetic"}, "notes_on_the_results": {"notes": ["Spin–orbit coupling is added to the collinear state by second variation. In r²SCAN the spin moments within atomic spheres are Mn 3.63, Fe −2.40, Ir1 0.16 μB. The magnetic atoms are taken to be those of Mn and Fe.", "The spins lie in the plane at right angles to c. Along c they cost 1.52 meV per magnetic atom more, so K = −4.19 MJ/m³, to within about 0.22 from the k-points and how they are summed.", "In meV per magnetic atom, the energy along a less that along c is made of −1.65 from spin–orbit coupling in second variation with smearing, +0.16 from removing the smearing and −0.03 from the dipolar fields between the atoms (without a sample's shape). Half the change in each element's spin–orbit energy is Ta +0.04, Mn +0.02, Fe +0.18, Ir −1.96, Zn +0.03. That splits what two elements cause together equally between them, and would add up to the first part if second order were exact.", "Orbital moments are means over a site's atoms, projected on orthogonalised (Löwdin) atomic orbitals, in second variation, and positive where parallel to the atom's spin.", "The anisotropy field 2|K|/M would be 67.5 T, but no field, magnetic hardness or energy product is given as a value where μ₀M is under 0.2 T.", "The dipolar part is summed over the spin density of the run without spin–orbit coupling. It leaves out each atom's field on itself, taking an atom to be all the points that lie nearest to it.", "In its projected form, r²SCAN sees the spin density only along the direction that is being tested, so a tilt of the spins away from that direction has no exchange field.", "The finest k-mesh has 3,456 points. The directions' energies are summed on it by tetrahedra, which have no smearing but converge more slowly with the k-mesh. The density, the spin and orbital moments and the elements' shares have a Gaussian smearing of 0.1 eV. The PAW data and the cutoff, of 627 eV, are the defaults of the DFT code."]}, "run_times": {"this_property": ["r²SCAN single point (8 atoms, 432 k-points, spin-polarised): 34 s on 4 vCPUs (Intel Xeon).", "NumPy and SciPy, dipolar sum over the spin density: 3 s on 4 vCPUs (Intel Xeon).", "r²SCAN single point with force-theorem magnetic anisotropy, continued from the converged state (8 atoms, 432 k-points, 3,456-point k-mesh for the non-self-consistent bands, spin-polarised): 5.6 min on 4 vCPUs (Intel Xeon).", "Together these used 25 vCPU-minutes."]}}